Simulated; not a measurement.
{"formula": "HfNi15Sb4", "space_group": "P4/mmm", "property": "orbital make-up of the electronic states", "method": {"name": "r²SCAN, with Löwdin's projections of the states", "program": "our DFT code", "known_error": "In our tests on 61 crystals, our DFT code and VASP agreed within 0.05 eV on a centre and 1 point on a share nine times in ten, but another choice of orbitals often changes a share by 10 to 60% of itself, and typically moves a centre by 0.1 eV, or by 0.3 for an early metal's d and 0.7 for a metal's p."}, "notes": ["Our DFT code projects the states on free atoms' orbitals, made orthogonal by Löwdin's method, and our own script averages over energy, so counts and shares are approximate.", "A shell's centre is the mean energy of the middle 80% of its filled states, over all its element's atoms, and its marks are the means around their 10% and 90% points. Its count includes its share of the bonds, so a formally empty shell has one too.", "Energies are from the Fermi level, and states are counted down to −12 eV, or −17 for Hf 5d, Sb 5s and Sb 5p. A shell may have gaps between its marks, so its centre is a mean and needn't be a level. Weight in a distant band can pull a mark far out, and the centre too.", "Densities of states are of both spins, and are converged to about 5%, except beside narrow peaks and in dips. Those at the Fermi level are averaged over about 0.1 eV, so beside a steep edge they take in its tail.", "The rest of the states lies in shells that aren't named, such as most elements' outer s, or in no orbital, as between the atoms. Most metals' empty p shells aren't projected on, so their neighbours' counts and shares take in part of that weight.", "These states are calculated without spin–orbit coupling, which would split Hf 5d and Sb 5p."], "caution": "The crystal's structure or ground state is in some doubt; see the notes after the results.", "structure": {"cell": {"a": 3.696, "c": 18.425}, "sites": [["Hf", "1a", 0, 0, 0], ["Ni", "1c", 0.5, 0.5, 0], ["Ni", "2e", 0, 0.5, 0.5], ["Ni", "2h", 0.5, 0.5, 0.2005], ["Ni", "2h", 0.5, 0.5, 0.3996], ["Ni", "4i", 0, 0.5, 0.1001], ["Ni", "4i", 0, 0.5, 0.2997], ["Sb", "2g", 0, 0, 0.2], ["Sb", "2g", 0, 0, 0.4]], "relaxed_in": "r²SCAN", "starting_structure": "a calculated one from the Alexandria database"}, "values": {"filled_shells": {"Hf 5d": {"electrons_per_atom": 3.2, "centre_eV": -3.38, "lower_mark_eV": -5.3, "upper_mark_eV": -1.5}, "Ni 3d": {"electrons_per_atom": 8.9, "centre_eV": -2.09, "lower_mark_eV": -3.9, "upper_mark_eV": -0.8}, "Sb 5s": {"electrons_per_atom": 1.6, "centre_eV": -11.12, "lower_mark_eV": -12.8, "upper_mark_eV": -4.7}, "Sb 5p": {"electrons_per_atom": 3.6, "centre_eV": -5.49, "lower_mark_eV": -7.6, "upper_mark_eV": -2.4}}, "states_at_the_fermi_level_per_eV_per_atom": 0.76, "mean_states_per_eV_per_atom_in_ranges_from_the_fermi_level": {"−1.5 to 0 eV": 1.54, "−0.3 to 0 eV": 0.52, "0 to 0.3 eV": 0.76, "0 to 1.5 eV": 0.49}, "shares_at_the_fermi_level_percent": {"Ni 3d": 78, "Sb 5p": 15, "Hf 5d": 2, "Sb 5s": 1, "the rest": 5}, "states_at_the_fermi_level_per_eV_per_atom_of_its_element": {"Hf 5d": 0.24, "Ni 3d": 0.78, "Sb 5s": 0.019, "Sb 5p": 0.58}}, "ground_state": {"method": "r²SCAN", "program": "our DFT code", "energy_above_hull_meV_per_atom": 35, "magnetic_order": "ferromagnetic", "kind_of_order_is_decided_in_this_method": false}, "notes_on_the_results": {"notes": ["Within 1.5 eV of the Fermi level the density of states, per eV and atom and averaged over about 0.1 eV, is highest (3.97) at the lower end of that range. Within 1.5 eV of the Fermi level it is lowest (0.34) at the upper end of that range.", "The remaining notes are on the crystal's structure and ground state.", "The magnetic order is undecided, since the lowest states are too close to rank with confidence. DFT often gives a metal weak moments that the real one lacks, so this one's may not be real."]}, "run_times": {"this_property": ["Our DFT code, r²SCAN single point with density of states, 2 runs (20 atoms, 1,296-point k-mesh for the density of states, spin-polarised): 5.8 min (300 k-points) and 11 min (675 k-points) on 16 vCPUs (Intel Xeon)."]}}